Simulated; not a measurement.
{"formula": "CsPd2Cl8", "space_group": "P2/m", "property": "electric field gradients and quadrupole couplings", "method": {"name": "r²SCAN+rVV10", "program": "dft", "known_error": "In our tests on 74 crystals, 83 quadrupole couplings of various elements lay typically 10% from the measured ones, and within 25% four times in five, though small ones can be far off."}, "notes": ["The gradients are for atoms at rest. Vzz is the tensor's principal value of largest size. A coupling is the size of eQVzz/h, for the isotope's tabulated quadrupole moment Q (Stone, IAEA, INDC(NDS)-0833, 2021). A site's number counts its element's sites in the structure's order."], "caution": "Some of these results are doubtful; see the notes after them.", "values": {"sites": {"Cs": {"Vzz_1e21_V_per_m2": 1.35, "asymmetry": 0.46, "isotope": "133Cs", "quadrupole_coupling_size_MHz": 0.112, "highest_NQR_line_MHz": 0.023}, "Pd": {"Vzz_1e21_V_per_m2": null}, "Cl1": {"Vzz_1e21_V_per_m2": 37.3, "asymmetry": 0.11, "Vzz_axis": "along b (towards a neighbouring Pd)", "isotope": "35Cl", "quadrupole_coupling_size_MHz": 73.7, "highest_NQR_line_MHz": 36.9}, "Cl2": {"Vzz_1e21_V_per_m2": 28.9, "asymmetry": 0.04, "Vzz_axis": "towards a neighbouring Pd", "isotope": "35Cl", "quadrupole_coupling_size_MHz": 57.0, "highest_NQR_line_MHz": 28.5}, "Cl3": {"Vzz_1e21_V_per_m2": -22.7, "asymmetry": 0.24, "Vzz_axis": "along b", "isotope": "35Cl", "quadrupole_coupling_size_MHz": 44.8, "highest_NQR_line_MHz": 22.6}, "Cl4": {"Vzz_1e21_V_per_m2": 27.9, "asymmetry": 0.01, "Vzz_axis": "towards a neighbouring Pd", "isotope": "35Cl", "quadrupole_coupling_size_MHz": 55.1, "highest_NQR_line_MHz": 27.6}}}, "structure": {"cell": {"a": 6.4, "b": 4.862, "c": 10, "beta": 94.43}, "sites": [["Cs", "1a", 0, 0, 0], ["Pd", "2n", 0.4519, 0.5, 0.6673], ["Cl", "2m", 0.4725, 0, 0.6916], ["Cl", "2n", 0.1481, 0.5, 0.7745], ["Cl", "2n", 0.2524, 0.5, 0.4602], ["Cl", "2n", 0.3461, 0.5, 0.1322]], "relaxed_in": "r²SCAN+rVV10", "starting_structure": "a calculated one from the Alexandria database"}, "ground_state": {"method": "r²SCAN+rVV10", "program": "dft", "energy_above_hull_meV_per_atom": 77, "magnetic_order": "none"}, "notes_on_the_results": {"notes": ["In 10²¹ V/m², Vzz comes out as −0.5 (asymmetry 0.62) at Pd. That isn't given as a value, since it's what is left of large parts that cancel, on which our codes have disagreed.", "By Löwdin's projections, Cl1's p orbital along the axis of Vzz holds 1.41 electrons, and the two across it 1.96 each on average; Cl2's p orbital along the axis of Vzz holds 1.47 electrons, and the two across it 1.93 each on average; Cl4's p orbital along the axis of Vzz holds 1.48 electrons, and the two across it 1.92 each on average. These counts move charge from anions to cations, so they compare only between sites with like neighbours, and to about 0.03 electron. In our tests such counts followed large changes of a gradient, but not always those of about 10%.", "At Cs, a coarser mesh of k-points may change the gradient by up to a quarter, or by 0.04 × 10²¹ V/m² where it is small.", "The remaining notes are on the crystal's structure and ground state.", "In our runs, under 1% of the halogen-rich crystals that began from a measured structure were metals without moments. So the real crystal may distort, split its valences or take moments, and have a gap, though HSE06 seldom opened one in such a metal's own structure."]}, "run_times": {"this_property": ["r²SCAN+rVV10 single point with electric field gradients, 2 runs (11 atoms): 8 s (280 k-points) and 25 s (630 k-points) on 16 vCPUs.", "r²SCAN+rVV10 single point (11 atoms, 280 k-points): 20 s on 16 vCPUs (AMD EPYC).", "Together these used 14 vCPU-minutes."]}}